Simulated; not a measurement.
{"material": "amorphous La₅₈Al₄₂ oxide", "nominal_atomic_percent": {"Al": 16.8, "La": 23.2, "O": 60.0}, "how_its_cells_were_made": "The learned potential PET-MAD-S 1.6 cooled 6 melts of about 100 atoms (starting temperature 3500 to 4300 K) at 78 to 95 K/ps, with its pressure corrected to DFT's, to 45% of their starting temperature, and then to 300 K in a few ps. VASP, in r²SCAN+rVV10 without spin, then relaxed each glass's atoms and volume at 0 K. Springs kept the hot anions from pairing. So fast a quench leaves more disorder than a real glass has, and the composition may really crystallise or unmix.", "cell": "Number 1 of 6. One cell's values scatter about the glass's.", "atoms_in_the_cell": {"Al": 17, "La": 23, "O": 60}, "structure": {"method": "A learned potential's quench, last relaxed in r²SCAN+rVV10 by our DFT code.", "cubic_cell_side_angstrom": 11.496, "positions_angstrom": {"Al": [[2.24, 1.32, 7.33], [2.07, 10.48, 9.36], [4.39, 11.09, 5.98], [10.01, 2.25, 9.18], [8.42, 9.39, 8.13], [8.48, 0.56, 3.64], [9.74, 0.06, 6.46], [11.49, 9.3, 7.39], [5.42, 0.5, 3.21], [3.14, 6.82, 1.14], [5.04, 6.24, 10.32], [1.09, 6.61, 6.02], [7.13, 9.89, 2.21], [10.12, 6.14, 4.68], [2.03, 3.44, 5.78], [7.59, 8.36, 10.87], [0.89, 4.09, 8.15]], "La": [[5.01, 11.16, 10.91], [3.67, 8.54, 4.26], [10.06, 6.78, 1.45], [4.36, 2.99, 9.17], [7.05, 5.53, 6.92], [1.21, 5.23, 10.91], [1.73, 9.49, 1.23], [6.05, 6.44, 2.68], [1.45, 4.68, 3.09], [10.17, 10.05, 10.93], [10.27, 3.24, 5.9], [4.56, 3.35, 1.38], [7.17, 8.83, 5.29], [8.16, 3.52, 3.02], [8.04, 1.2, 0.09], [2.12, 0.69, 3.77], [7.22, 1.59, 7.65], [7.87, 4.74, 10.93], [5.2, 3.06, 5.2], [1.44, 1.59, 11.23], [3.63, 8.03, 8.01], [10.1, 6.52, 8.51], [10.88, 9.2, 4.05]], "O": [[1.85, 3.52, 1.08], [3.31, 2.7, 6.85], [3.42, 6.67, 10.91], [8.14, 5.52, 8.87], [5.07, 6.4, 8.58], [6.06, 11.26, 1.72], [3.84, 5.54, 2.06], [0.9, 2.45, 7.08], [4.21, 1.76, 3.15], [7.87, 3.42, 5.59], [8.07, 7.92, 7.26], [2.7, 0.12, 6.14], [3.13, 4.21, 4.61], [0.92, 10.45, 10.68], [5.29, 4.55, 10.78], [3.56, 9.74, 9.9], [4.77, 9.42, 6.39], [1.56, 9.45, 8.09], [3.66, 8.29, 1.89], [9.25, 7.72, 10.8], [9.56, 0.94, 4.96], [1.35, 6.73, 1.32], [9.74, 1.36, 7.64], [10.49, 1.14, 10.5], [0.36, 6.67, 4.37], [1.07, 4.84, 6.41], [8.37, 10.31, 3.46], [6.2, 8.75, 3.11], [6.35, 7.15, 11.12], [1.85, 0.25, 1.57], [2.37, 0.66, 8.94], [9.03, 1.35, 2.17], [6.86, 1.23, 3.91], [10.91, 9.13, 1.54], [10.69, 3.75, 8.57], [3.87, 1.64, 11.25], [10.42, 5.21, 11.37], [1.0, 2.68, 4.47], [1.63, 9.7, 3.63], [7.55, 9.63, 9.62], [4.45, 10.86, 4.18], [7.03, 2.93, 0.89], [11.38, 7.73, 6.67], [1.98, 3.48, 9.46], [7.86, 9.52, 0.7], [11.05, 10.46, 6.16], [8.03, 5.64, 1.73], [5.99, 4.17, 3.26], [9.65, 5.56, 6.26], [9.26, 7.52, 4.01], [6.09, 6.82, 5.05], [8.39, 2.62, 9.76], [5.45, 0.86, 6.41], [8.27, 10.67, 6.91], [2.66, 7.34, 6.0], [0.89, 5.87, 8.74], [6.06, 1.08, 9.61], [5.91, 3.53, 7.56], [10.17, 9.35, 8.59], [10.23, 4.69, 3.65]]}}, "density": {"method": "The volume that VASP's r²SCAN+rVV10 gave after the learned potential's quench.", "known_error": "It was 4% from the measured density (root mean square) in 45 oxide glasses and dense films.", "g_per_cm3": 5.04}, "thermal_conductivity": {"method": "Calculated by the harmonic theory of Allen and Feldman, in r²SCAN+rVV10 without spin, by our plane-wave PAW DFT code. That relaxed the cell's atoms again at its volume, to 0.003 eV/Å, and found its force constants by perturbation theory, at 500 eV and Γ. They were interpolated to 4×4×4 wavevectors, with the long-ranged forces of the Born charges. A mode's diffusivity sums its couplings to the others by the heat flux, and we gave that sum's delta function a Gaussian's standard deviation of 1 meV, which is four spacings of the lower half of the modes. The modes have Bose–Einstein statistics, and the structure is frozen at every temperature. Anharmonicity, the long free paths of sound waves, any electrons' heat and a film's interfaces are left out.", "known_error": "It usually reads low, and it failed its check on films. For about 55 bulk oxide glasses at room temperature, it gave a median 0.8 of the measured value, and 0.65 to 1.1 for eight in ten. About a quarter of those were measured as diffusivities, which we multiplied by our own heat capacities. For 19 oxide and nitride films the median was 0.8 too, but that range was 0.5 to 1.6, and it predicted the changes between one laboratory's films no better than assuming none. In–Zn and In–Ga–Zn oxides read 0.45 to 0.75, and no oxide of Hf or Zr could be checked. Other temperatures are nearly unchecked, and the cold values can be much lower still, as Si₃N₄'s was at 100 K.", "cautions": ["Some of these results are doubtful; see the notes after them."], "at_300_k_w_per_m_k": 0.724, "along_x_y_and_z_at_300_k_w_per_m_k": [0.683, 0.709, 0.778], "by_temperature_w_per_m_k": {"100 K": 0.38, "150 K": 0.516, "200 K": 0.611, "250 K": 0.677, "300 K": 0.724, "400 K": 0.781, "500 K": 0.812, "600 K": 0.831}, "notes_on_the_results": {"cautions": ["In this cell, some interpolated modes away from Γ are imaginary, and are left out."]}}, "dielectric_response": {"method": "Perturbation theory in r²SCAN+rVV10 by our DFT code, on a shifted 2×2×2 mesh, with the ions' part from the harmonic modes at Γ. One soft mode can dominate that part in a cell.", "known_error": "These weren't themselves checked against measurements. In 356 oxide cells both constants were a median 2% above those of a method in VASP, whose static constant erred by about 25% against measured oxides. That one was 1.6 to 1.8 times too high for five of nine films with much La or Zr, and only 0.4 to 0.6 of the four highest measured constants, those of Nb₂O₅, SrTa₂O₆, LaLuO₃ and a bismuth borate.", "electronic_dielectric_constant": 3.6, "static_dielectric_constant": 19.9, "mean_born_charges_e": {"Al": 2.6, "La": 3.96, "O": -2.25}}, "run_times": ["r²SCAN+rVV10 relaxation, perturbation theory with a field and Allen–Feldman sums in our DFT code (100 atoms): 545 s on 16 vCPUs (AMD EPYC)."]}